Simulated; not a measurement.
{"formula": "HfO2", "space_group": "Pnma", "property": "spin–orbit splittings at the band edges", "method": {"name": "r²SCAN with spin–orbit coupling", "program": "dft", "known_error": "In our tests on 11 semiconductors with no atom heavier than tellurium, r²SCAN's split-off energies were typically 5% under the measured ones (in Carrier and Wei, arXiv:cond-mat/0403409), while its gaps are usually too narrow, and its spin splittings have had only one test against measurement (Sakano et al., arXiv:1205.3005)."}, "notes": ["The bands, and so the gap, were made self-consistent with spin–orbit coupling, with no atom moved.", "The crystal has an inversion, which with time reversal keeps every level twofold, so no band's spins are split.", "The remaining notes are on the crystal's structure and ground state.", "The gap in r²SCAN is typically 20 to 30% too narrow, by our tests."], "caution": "Some of these results are doubtful; see the notes after them.", "structure": {"cell": {"a": 5.541, "b": 3.316, "c": 6.468}, "sites": [["Hf", "4c", 0.2478, 0.25, 0.1091], ["O", "4c", 0.3601, 0.25, 0.4243], ["O", "4c", 0.4775, 0.25, 0.8404]], "relaxed_in": "r²SCAN", "starting_structure": "a calculated one from the Materials Project"}, "values": {"r²SCAN_gap_without_the_coupling_eV": 3.97, "r²SCAN_gap_with_the_coupling_eV": 3.92, "valence_top_at": "Γ", "conduction_bottom_at": "Γ", "valence_spin_splitting_meV": 0, "valence_spin_splitting_coefficient_α_eV_Å": 0, "conduction_spin_splitting_meV": 0, "conduction_spin_splitting_coefficient_α_eV_Å": 0}, "measured": ["Measured on HfO2 (phase not stated): band gap 6.0 eV (gate dielectric).", "Measured on HfO2 (P21/c): band gap 5.9 eV.", "Measured on HfO2 (amorphous): band gap 5.7 eV (electron energy loss spectroscopy)."], "ground_state": {"method": "r²SCAN", "program": "dft", "energy_above_hull_meV_per_atom": 116, "magnetic_order": "none"}, "notes_on_the_results": {"notes": ["Without the coupling, the valence edge at Γ has three levels within 305 meV. With it, the second pair of levels there lies 112 meV lower than the first, and the third 392 meV lower. The closest fit to one threefold level has a split-off energy of 205 meV. That doesn't count as a value, since levels so far apart may be unrelated, and fit by chance.", "Without the coupling, the conduction edge isn't a threefold level that lies clear of the other bands, so it gets no split-off energy.", "The remaining notes are on the crystal's structure and ground state.", "The crystal lies 116 meV per atom above another structure of this formula, a measured one (COD 1528988) in space group P2_1/c."]}, "run_times": {"this_property": ["r²SCAN+SOC single point with band energies (12 atoms, 72 k-points, with a search for the band edges): 2.6 min on 16 vCPUs (AMD EPYC)."]}}